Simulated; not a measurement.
{"formula": "RbCdSb", "space_group": "P6_3/mmc", "property": "relaxed structure and formation energy", "method": {"name": "r²SCAN+rVV10", "program": "dft"}, "notes": ["A learned potential took the relaxation's first steps, and DFT finished it. No distortion of lower symmetry was looked for, except any that an order of spins or orbitals brings, so the crystal may be unstable against one.", "The values with spin–orbit coupling rest on a further run, with no atom moved. All the others leave it out.", "The hull is built from a list of measured and predicted phases of these elements, in the same method. Most of those were relaxed by a learned potential and then loosely by DFT, which in a few left the potential's cell as it was.", "The formation energy is relative to bcc Rb, hcp Cd and rhombohedral Sb.", "Its two gaps alone don't show whether spin–orbit coupling has inverted the bands.", "With spin–orbit coupling a gap in r²SCAN+rVV10 is usually too narrow, unless the bands are inverted, so it needn't be nearer the real one than the gap without."], "caution": "Some of these results are doubtful; see the notes after them.", "structure": {"cell": {"a": 4.831, "c": 10.785}, "sites": [["Rb", "2a", 0, 0, 0], ["Cd", "2c", "1/3", "2/3", 0.25], ["Sb", "2d", "1/3", "2/3", 0.75]], "relaxed_in": "r²SCAN+rVV10", "before_relaxation": {"source": "a calculated one from the Open Quantum Materials Database", "space_group": "P6_3/mmc", "cell": {"a": 4.884, "c": 11.162}, "sites": [["Rb", "2a", 0, 0, 0], ["Cd", "2c", "1/3", "2/3", 0.25], ["Sb", "2d", "1/3", "2/3", 0.75]]}}, "values": {"formation_energy_eV_per_atom": -0.494, "energy_above_hull_meV_per_atom": 13, "cohesive_energy_eV_per_atom": 2.15, "band_gap_eV": 0.48, "gap_is_direct": true, "least_direct_gap_eV": 0.48, "density_g_per_cm3": 4.87, "volume_Å3_per_atom": 36.33, "magnetic_order": "none", "formation_energy_with_spin_orbit_eV_per_atom": -0.495, "band_gap_with_spin_orbit_eV": 0.29, "least_direct_gap_with_spin_orbit_eV": 0.29, "dimensions_of_bonding": 3, "is_polar": false, "nearest_neighbours_Å": {"Cd–Sb": 2.79, "Rb–Cd": 3.88}, "neighbours": {"Rb": "6 Cd at 3.88 Å and 6 Sb at 3.88 Å", "Cd": "3 Sb at 2.79 Å and 6 Rb at 3.88 Å", "Sb": "3 Cd at 2.79 Å and 6 Rb at 3.88 Å"}, "lowest_mixture_of_other_formulas": [{"formula": "Rb2Cd5Sb4", "space_group": "Cmcm", "share_of_atoms": 0.611, "formation_energy_eV_per_atom": -0.332, "structure_is_by_analogy": true}, {"formula": "Rb4CdSb2", "space_group": "R-3m", "share_of_atoms": 0.389, "formation_energy_eV_per_atom": -0.524, "structure_is_from": "OQMD"}], "energy_above_that_mixture_meV_per_atom": -88}, "notes_on_the_results": {"notes": ["With a gap as narrow as this crystal's, r²SCAN+rVV10 can put the wrong valley lowest, as it does in Ge.", "The crystal lies 13 meV per atom above another structure of this formula, one built by analogy with a form of KCdSb, in space group P4/nmm. That structure has a formation energy of −0.508 eV per atom and 33.8 Å³ per atom, and is listed with 6 atoms in its primitive cell. On its own mesh of k-points, that structure's gap is zero in r²SCAN+rVV10.", "No moments survive from a start with parallel spins.", "The band gap is direct, at Γ.", "In r²SCAN+rVV10, a gap as narrow as this crystal's is often half the real one, or less."], "on_the_method": {"known_error": "On compounds with a large volume per atom in our tests, it missed measured formation enthalpies by 0.06 eV per atom and volumes by 1.7% on average. Its competing phases and elements may have used any of our builds. Put on one zero, their energies agreed within 0.13 meV per atom in nine of ten, but about one magnetic run in fifty ended in another state."}}, "run_times": {"relaxation_and_ground_state": ["The learned potential PET-MAD, first guess at the structure, which DFT may not use (6 atoms): 12 s on 4 vCPUs (AMD EPYC).", "r²SCAN+rVV10 single point, 3 runs (6 atoms): from 10 s (75 k-points) to 16 s (256 k-points) on 4 vCPUs (Intel Xeon), summing to 37 s.", "r²SCAN+rVV10 relaxation (6 atoms, 108 k-points, 5 steps): 18 s on 4 vCPUs (Intel Xeon).", "r²SCAN+rVV10 relaxation (6 atoms, 256 k-points, 4 steps): 10 s on 16 vCPUs (Intel Xeon).", "r²SCAN+rVV10 single point with band energies, 2 runs (6 atoms, 147 k-points): 9 s (bands at 3 k-points) and 23 s (bands at 72 k-points) on 4 vCPUs (Intel Xeon).", "r²SCAN+rVV10+SOC single point with band energies (6 atoms, 75 k-points, bands at 7 k-points): 15 s on 4 vCPUs (Intel Xeon).", "r²SCAN+rVV10+SOC single point with band energies (6 atoms, 75 k-points, with a search for the band edges over many further k-points): 9 s on 16 vCPUs (Intel Xeon).", "Together these used 13 vCPU-minutes."]}}